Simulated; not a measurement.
{"material": "amorphous Al₅₇Sr₄₃ oxide", "family": "amorphous high-κ oxides", "design": {"base": "Al", "second": "Sr", "second_percent": 43, "third": null, "third_percent": 0, "fourth": null, "fourth_percent": 0, "nitrogen": 0}, "nominal_atomic_percent": {"Al": 24.95, "O": 56.24, "Sr": 18.82}, "method": "One cell of this glass, which learned potentials quenched from the melt and DFT then relaxed. One cell's values scatter about the glass's. Springs kept the hot anions from pairing. So fast a quench leaves more disorder than a real glass has, and the composition may really crystallise or unmix. VASP then calculated the cells in r²SCAN+rVV10 at one k-point, without spin. A learned potential proposes how the ions follow a strain or a field, and directions in which it slides are pinned. That can leave one cell's modulus a fifth too high. The moduli are Voigt's averages, an upper bound. Neighbours are counted within 1.32 times the cation's usual distance to its three nearest anions, and their means are over the cations. The mean bond length averages each kind of bond's median. The formation energy is from the elements' crystals and molecules, with no correction. The electrons' responses are plain r²SCAN's. The spectrum is of independent electrons on a finer mesh, with the empty bands raised by HSE06's shift. Tauc's line is fitted where α is 30,000 to 200,000 per cm, and no gap is given where it ends well below the cells' lowest transitions. The index is at 633 nm, from ε∞ in a finite field, with that spectrum's dispersion.", "check_against_measurements": {"summary": "Against measurements on dense films and bulk glasses of oxides and oxynitrides, this method's mean error, and its root-mean-square error in a change, were: density 1% low and 5% (45 cases); Young's modulus 18% low and 21% (29 cases); index 1% high and 3% (34 cases); dielectric constant κ 3% low and 37% (76 cases); Tauc gap 13% low and 23% (31 cases, and 1 with no value). Over amorphous materials of all sorts, they were 1% high and 2% for 50 bond lengths, and 1% high and 13% for 53 coordination numbers. No formation energy or thermal conductivity was compared.", "properties": {"density": {"bar": "met", "least_change_taken_as_resolved": "12%"}, "Young's modulus": {"bar": "missed, with an error in a change of 21% (23% among films), against a bar of 11% and 64% for predicting no change", "least_change_taken_as_resolved": "26%"}, "refractive index": {"bar": "missed, with an error in a change of 4.1% among films, against a bar of 3.5% and 19% for predicting no change", "least_change_taken_as_resolved": "7%"}, "dielectric constant κ": {"bar": "missed, with an error in a change of 37% (45% among films), against a bar of 15% and 90% for predicting no change", "least_change_taken_as_resolved": "57%"}, "Tauc gap": {"bar": "missed, with an error in a change of 23%, against a bar of 9% and 39% for predicting no change", "least_change_taken_as_resolved": "26%"}, "mean bond length": {"bar": "missed, with an error in a change of 2.7% among films, against a bar of 2% and 22% for predicting no change", "least_change_taken_as_resolved": "4%"}, "mean coordination number": {"bar": "missed, with an error in a change of 13% (15% among films), against a bar of 10% and 69% for predicting no change", "least_change_taken_as_resolved": "17%"}}}, "atoms_in_the_cell": {"Al": 26, "O": 58, "Sr": 19}, "density_g_per_cm3": 3.602, "youngs_modulus_gpa": 81.075, "mean_coordination": 5.044, "mean_bond_length_angstrom": 2.198, "formation_energy_ev_per_atom": -3.242, "static_dielectric_constant": 9.606, "refractive_index": 1.681, "tauc_gap_ev": 5.051, "bulk_modulus_gpa": 62.879, "shear_modulus_gpa": 31.544, "electronic_dielectric_constant": 2.77, "hse06_gap_between_levels_at_gamma_ev": 4.606, "failures": [], "structure_from_the_learned_potential": {"cubic_cell_side_angstrom": 11.507, "positions_angstrom": {"Al": [[8.71, 8.33, 7.444], [3.157, 8.979, 0.001], [9.567, 1.438, 4.123], [1.119, 9.677, 6.918], [9.192, 4.518, 3.294], [9.552, 10.958, 6.925], [1.833, 3.598, 7.386], [5.895, 5.014, 10.691], [3.81, 4.591, 3.341], [0.522, 5.8, 2.898], [1.036, 7.986, 0.624], [10.682, 0.209, 9.919], [7.419, 8.588, 2.354], [3.475, 10.139, 4.893], [7.342, 5.658, 7.673], [4.045, 1.914, 5.163], [8.202, 7.321, 4.812], [6.564, 5.537, 1.847], [6.882, 2.057, 10.316], [1.926, 10.684, 9.392], [5.681, 8.62, 7.061], [8.605, 4.419, 9.533], [5.384, 6.356, 5.748], [1.569, 2.099, 10.111], [11.228, 8.591, 9.298], [4.826, 10.355, 2.119]], "O": [[0.313, 3.057, 6.733], [1.971, 9.294, 5.41], [5.734, 1.558, 9.085], [2.665, 7.267, 0.255], [6.56, 7.087, 2.662], [8.207, 8.773, 0.811], [0.066, 7.68, 10.741], [3.117, 2.715, 6.448], [0.862, 8.273, 7.94], [10.605, 4.876, 2.297], [4.282, 5.858, 4.492], [4.32, 3.006, 3.809], [1.368, 2.719, 0.245], [4.35, 5.417, 10.046], [9.448, 7.513, 6.096], [11.102, 10.319, 6.334], [9.285, 0.818, 5.813], [0.263, 7.318, 2.0], [8.015, 1.165, 3.306], [6.807, 6.093, 0.195], [5.664, 9.557, 8.557], [10.489, 0.421, 0.131], [11.468, 1.748, 9.507], [7.245, 7.399, 7.902], [9.762, 4.982, 10.615], [6.2, 4.991, 6.516], [3.181, 0.383, 4.899], [2.215, 5.157, 2.738], [1.901, 5.336, 7.327], [1.735, 9.59, 0.863], [6.926, 5.009, 9.26], [4.477, 7.25, 6.982], [0.33, 6.422, 4.502], [6.985, 0.815, 0.031], [6.563, 7.64, 5.462], [8.652, 8.576, 3.638], [4.859, 4.936, 1.926], [8.443, 2.708, 9.823], [3.05, 9.423, 9.854], [4.737, 9.252, 0.663], [3.794, 9.551, 3.291], [11.053, 0.77, 3.454], [9.534, 8.437, 8.962], [7.662, 4.262, 2.387], [9.593, 0.063, 8.553], [6.483, 10.069, 2.646], [8.584, 5.661, 4.463], [5.648, 1.491, 5.747], [4.909, 9.834, 5.909], [0.227, 10.282, 9.669], [2.446, 0.568, 10.3], [9.535, 3.198, 4.403], [4.314, 0.392, 1.566], [8.865, 4.736, 7.763], [2.068, 10.955, 7.661], [5.956, 3.342, 11.192], [2.381, 3.216, 9.056], [8.211, 9.855, 6.733]], "Sr": [[2.807, 4.652, 0.219], [4.722, 3.584, 8.272], [11.014, 8.738, 4.269], [4.85, 11.422, 10.726], [1.3, 0.438, 1.437], [7.001, 10.975, 4.89], [9.654, 6.758, 0.56], [2.89, 6.998, 8.943], [9.816, 2.332, 7.771], [4.593, 0.08, 7.545], [10.681, 5.267, 6.194], [0.897, 1.003, 5.595], [2.331, 6.841, 5.659], [4.135, 7.379, 2.388], [6.971, 8.358, 10.248], [8.603, 11.198, 1.327], [5.975, 2.168, 1.861], [7.037, 3.275, 4.913], [10.432, 2.963, 0.243]]}}, "structure_relaxed_by_dft": {"cubic_cell_side_angstrom": 11.494, "positions_angstrom": {"Al": [[8.691, 8.318, 7.451], [3.158, 8.965, 11.477], [9.552, 1.429, 4.119], [1.105, 9.675, 6.902], [9.183, 4.514, 3.291], [9.523, 10.951, 6.917], [1.834, 3.59, 7.372], [5.899, 5.008, 10.682], [3.801, 4.583, 3.336], [0.518, 5.798, 2.892], [1.036, 7.984, 0.621], [10.664, 0.21, 9.904], [7.394, 8.585, 2.356], [3.466, 10.127, 4.888], [7.333, 5.651, 7.666], [4.045, 1.911, 5.158], [8.189, 7.317, 4.816], [6.557, 5.53, 1.851], [6.888, 2.056, 10.307], [1.925, 10.673, 9.373], [5.671, 8.602, 7.063], [8.611, 4.416, 9.526], [5.371, 6.346, 5.74], [1.574, 2.098, 10.091], [11.214, 8.582, 9.284], [4.809, 10.343, 2.105]], "O": [[0.318, 3.047, 6.712], [1.957, 9.292, 5.396], [5.737, 1.568, 9.071], [2.66, 7.257, 0.245], [6.535, 7.084, 2.659], [8.198, 8.768, 0.818], [0.069, 7.674, 10.723], [3.123, 2.709, 6.446], [0.854, 8.266, 7.92], [10.592, 4.871, 2.289], [4.263, 5.854, 4.485], [4.312, 3.0, 3.805], [1.374, 2.709, 0.24], [4.355, 5.419, 10.039], [9.431, 7.502, 6.101], [11.073, 10.317, 6.327], [9.253, 0.826, 5.807], [0.258, 7.317, 1.996], [7.992, 1.17, 3.308], [6.82, 6.082, 0.199], [5.668, 9.559, 8.552], [10.483, 0.42, 0.132], [11.463, 1.742, 9.489], [7.223, 7.39, 7.906], [9.78, 4.971, 10.605], [6.193, 4.982, 6.508], [3.182, 0.385, 4.888], [2.204, 5.144, 2.728], [1.895, 5.328, 7.316], [1.742, 9.588, 0.844], [6.927, 4.996, 9.251], [4.469, 7.233, 6.985], [0.333, 6.424, 4.495], [6.986, 0.811, 0.037], [6.551, 7.631, 5.466], [8.624, 8.58, 3.644], [4.851, 4.934, 1.923], [8.448, 2.704, 9.819], [3.05, 9.41, 9.823], [4.735, 9.235, 0.657], [3.789, 9.544, 3.287], [11.023, 0.726, 3.451], [9.517, 8.426, 8.967], [7.654, 4.252, 2.388], [9.573, 0.072, 8.541], [6.469, 10.075, 2.632], [8.582, 5.662, 4.455], [5.647, 1.477, 5.739], [4.892, 9.813, 5.909], [0.227, 10.274, 9.649], [2.461, 0.572, 10.269], [9.537, 3.188, 4.392], [4.288, 0.392, 1.543], [8.857, 4.731, 7.75], [2.062, 10.948, 7.641], [5.957, 3.336, 11.182], [2.382, 3.225, 9.045], [8.193, 9.837, 6.726]], "Sr": [[2.818, 4.628, 0.221], [4.716, 3.592, 8.263], [10.985, 8.736, 4.265], [4.863, 11.406, 10.701], [1.338, 0.452, 1.434], [6.986, 10.951, 4.883], [9.645, 6.759, 0.551], [2.864, 6.97, 8.935], [9.811, 2.336, 7.754], [4.591, 0.078, 7.54], [10.681, 5.27, 6.192], [0.895, 0.998, 5.57], [2.324, 6.85, 5.662], [4.106, 7.366, 2.389], [6.94, 8.347, 10.262], [8.612, 11.184, 1.352], [5.97, 2.153, 1.87], [7.072, 3.239, 4.954], [10.42, 2.952, 0.252]]}}, "run_times": ["melt and quench on the learned potential PET-MAD-S 1.6 (with VASP's single points, to correct its pressure), 6 runs (96 to 103 atoms): 6,381 to 8,165 s each on 4 vCPUs (AMD EPYC).", "r²SCAN+rVV10 relaxation in VASP, 6 runs (96 to 103 atoms): 229 to 1,007 s each on 16 vCPUs (AMD EPYC, Intel Xeon).", "r²SCAN response to a field in VASP, 4 runs (96 to 103 atoms): 702 to 1,500 s each on 16 vCPUs (AMD EPYC, Intel Xeon).", "r²SCAN+rVV10 force constants in VASP, 4 runs (96 to 103 atoms): 421 to 642 s each on 16 vCPUs (AMD EPYC, Intel Xeon).", "r²SCAN+rVV10 elastic constants in VASP, 5 runs (96 to 103 atoms): 750 to 1,150 s each on 16 vCPUs (AMD EPYC, Intel Xeon).", "HSE06 levels in VASP, 4 runs (96 to 103 atoms): 157 to 298 s each on 16 vCPUs (AMD EPYC, Intel Xeon).", "r²SCAN optical spectrum in VASP, 4 runs (96 to 103 atoms): 396 to 681 s each on 16 vCPUs (AMD EPYC, Intel Xeon).", "r²SCAN+rVV10 elastic constants in VASP, with no result: 767 s on 16 vCPUs (AMD EPYC)."]}